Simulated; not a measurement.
{"film": "amorphous In–W oxide (In:W = 5:1)", "defect": "an oxygen vacancy", "series": "Oxygen vacancies in amorphous In–W oxide (In:W = 5:1), from site to site", "method": "Plane-wave PAW DFT in our DFT code, at the one k-point (¼, ¼, ¼) and at the film's own fixed lattice. r²SCAN found the structures, with the middle of a smooth cutoff at 330 eV in the searches and then at 540 eV. HSE06, DD-PBE0 and HISS are single points at those structures, at 510 eV. DD-PBE0 has 1/ε∞ = 0.258 of exact exchange, by the film's calculated ε∞, and HISS is a double range-separated hybrid. An even number of electrons was relaxed without spin, and then tested for a lower magnetic state in r²SCAN, but in the hybrids' single points only at saddles with a narrow gap, and where W has about a fifth or more of r²SCAN's highest filled level. \"HSE06, relaxed\" is no single point, but has each structure converged again in HSE06. At each charge DFT relaxed starting structures about the site, and for a full shell that stayed there a learned potential proposed more. The lowest form at the site was taken, which needn't be the lowest in the cell. Where hops were searched, it then settled, step by step, into any lower minimum that it reaches with its electrons kept, either over less than 0.2 eV or, if that minimum is no hop away, by a way no higher than its lowest hop. Values are for the settled form unless they say otherwise. No search was made for single electrons on one or two W ions, which r²SCAN may not hold. A vacancy lies at that O site of the perfect film which is left over when all O are matched to those by the least movement, so it can move while trapped electrons stay on some of the same metals. An ionised one often settles at another site, and its main level then includes that move. Annealing, which wasn't done, would let an ionised one find lower sites and the glass close up further about it, and so raise its levels. Where no other start held two electrons, some moved metals or an O by 1 to 3 Å to make room for them, and how fast such a form arises is unknown. A formation energy has the Fermi level at the conduction edge, counts O from ½O₂ and H from ½H₂ at rest, and has Kumagai and Oba's correction for a charge's images. A level (q/q′) is the Fermi level at which those charges tie. Levels are counted from the same method's conduction edge in the perfect cell, with its atoms at rest, so a negative one is in the gap and a positive one in the band. That edge is at Γ, from a 2×2×2 mesh. Electrons that spread over more than a quarter of the atoms are the band's, and give no value. Atoms' shares and charges, lengths and harmonic wavenumbers are r²SCAN's. A free energy adds the ideal gas and three modes for each atom that comes or goes, and no other change in the film's vibrations or edges. To see whether the glass itself had relaxed, each full shell's form was undone, with any missing O put back in the best of up to 25 holes. A form one hop away wasn't, and may include such a gain. It's the end of one of the lowest few hops, and others may end lower. A metal counts as bonded to O and to H within 2.65 and 2.45 Å for In and 2.55 and 2.25 Å for W. A bond to O is broken or made if it passes that by 0.15 Å on both sides. Coordinates are in Å from the O, the vacant site, the H or the middle of two H.", "film's_making": "The film is modelled by 6 cubic and periodic cells of 165 atoms, with no surface and no hydrogen of their own. They're fully oxidised (In at +3, W at +6), so no cation dopes them, and they have no carriers. A learned potential cooled each from a melt, at 30 K/ps from 1,900 to 700 K, at no pressure. Its cations began mixed at random, and cells so small can't show whether they would separate. r²SCAN relaxed the cells to zero pressure, though a cube keeps a shear stress, mostly of 1 to 2 GPa, and aged them: it put a vacancy (neutral, and +2) or a proton at each O, or a hydride beside each metal atom, relaxed, undid that and relaxed again, and kept forms that were over 0.04 eV lower with no O–O or metal–metal bond. A wider search can still find lower ones. A sputtered or ALD film isn't made so, and its structure may differ.", "known_errors": "A random sample of defects was repeated, across some tens of amorphous oxides of In or Sn with various other cations. At the same structures, 34 r²SCAN levels differed in VASP by 0.03 eV, and 70 formation energies by 0.05 (root mean squares; 2 and 4% of the gap). From each method's conduction edge, 136 levels lay on average 0.53 eV higher in r²SCAN than in the RPA with G₀W₀'s edge, and 0.38 higher in HSE06 (20 and 14% of G₀W₀'s gap). DD-PBE0's and HISS's differed from the RPA's by 2 and 4% of it (root mean squares), though their gaps are 19 and 23% wider. None of those was a one-electron level, or that of a hydroxyl's own search. The following tests are of the same methods in amorphous In–Ga–Zn oxides, and not in this film. At 34 sites r²SCAN's search was repeated with twice the effort and another seed. Of their 60 forms, 49 kept their energy within 0.05 eV. Seven came out lower, by up to 0.4 eV (about 30% of r²SCAN's gap), and four higher, by up to 0.75. Forms in five compositions were relaxed again in cells eight times as large, in r²SCAN at the lower cutoff and with no new search. Some bare vacancies then gave their electrons to the band, and fell by 0.4 to 1.5 eV (30% of r²SCAN's gap or more), so the small cell can hold forms that a film wouldn't. They were all three neutral ones whose filled level lay within 0.3 eV of the conduction edge, three of 13 from there to 0.7, and seven of nine at +1 within 0.6, but none of 13 deeper forms. With electrons kept at the defect, 39 levels moved by 0.05 eV (root mean square; 4% of that gap), and 81 formation energies by 0.06, but 20 others, in which more than five atoms move over 0.5 Å, by 0.18 (15%). Where the ionised vacancy barely stays at its site, how far it settles depends on the search. ", "lab_check": "Nothing that this method gives for defects in this film has been checked against measurements. Against six measured amorphous oxides with Sn or Mg, HSE06's gaps were on average 31% too narrow, and HISS's and DD-PBE0's 12 and 15% off (root mean squares). What follows is of the same method in oxides of In, Ga and Zn alone. We found no measured thermodynamic level or formation energy of this defect in an amorphous film, so those and their trends with composition are unchecked. In crystalline ZnO, each method makes the vacancy deep, with no stable +1 charge, as is observed. Its filled level's depth there was 32% (1.0 eV) less than its absorption peak's energy in HSE06, which misses our bar of 0.8 eV, and 9 to 11% less in DD-PBE0 and HISS. With no bar set, 53 neutral vacancies' filled levels in amorphous InGaZnO₄ were compared with the mean optical depths of states in two sorts of transistor, which were put down to vacancies only by comparison with DFT. On average HSE06's were 17 and 31% too shallow, DD-PBE0's 36 and 13% too deep, and HISS's within 15%. HSE06's gap of amorphous InGaZnO₄ is 21% under measured ones, and DD-PBE0's and HISS's are 8 to 9% over.", "cell": {"atoms": "In50 W10 O105", "side_Å": 13.28, "film's_density_g/cm³": 6.73}, "site": "cell 2, site 68 (W), an O that was chosen at random, apart from its cell's others", "that_O_in_the_perfect_film": {"its_metals_(and_how_many_O_each_has)": "W at 1.74 Å (4 O)", "Bader_charge_e": -1.04, "electron's_potential_energy_over_the_mean_at_O_eV": -0.37, "atoms_within_3.5_Å_xyz": "O 0.00 0.00 0.00; W 0.51 0.47 -1.60; O -2.68 -0.35 0.68; O 1.51 1.94 -1.36; O -1.16 -1.49 -2.16; O 1.56 -0.81 -2.29; O -0.97 1.18 -2.45; In -1.46 -1.62 1.92; O 2.98 -0.26 0.05; O -0.49 2.56 1.54; In -2.70 -0.36 -1.38; O -0.43 -2.98 0.74; O -1.01 0.12 2.97; In 0.76 1.41 2.79; In -2.29 1.38 1.78; In -0.20 -3.09 -1.22"}, "cell's_gap_eV": {"r²SCAN": 1.9, "HSE06": 2.92, "DD-PBE0": 3.71, "HISS": 3.85, "HSE06, relaxed": 2.99}, "calculated_static_permittivity_in_the_correction": 15.1, "charges": [{"charge": "+2", "starting_structures": "27, of which 4 went to another place or bonding", "film's_change": {"furthest_move": "O by 0.96 Å", "move_over_0.5_Å": "2 O and 1 W", "bonds_broken": "2 In–O", "bonds_made": "1 W–O"}, "atoms_within_3.5_Å_xyz": "O -0.57 -0.99 -1.62; O 1.16 1.52 -1.22; W 0.59 0.37 -2.41; O -2.44 -0.25 0.56; In -1.47 -1.64 1.90; In -2.57 -0.17 -1.49; O 2.97 -0.40 0.07; O -0.48 2.53 1.55; O -0.35 -2.93 0.72; O -0.99 0.10 2.93; O 1.92 -0.82 -2.42; O -1.21 1.06 -2.79; In -0.02 -2.99 -1.23; In -2.30 1.41 1.81; In 0.74 1.39 2.84", "formation_energy_eV": {"r²SCAN": 3.09, "HSE06": 3.12, "DD-PBE0": 3.84, "HISS": 3.9, "HSE06, relaxed": 3.17}, "of_which_the_images'_correction_in_r²SCAN_eV": 0.3}, {"charge": "+1", "starting_structures": "4, of which 4 gave electrons to the conduction band", "no_form": "r²SCAN found none here, and the hybrids weren't tried."}, {"charge": "0", "starting_structures": "24, of which 7 gave electrons to the conduction band", "trapped_electrons": {"of_the_highest_filled_level": "W with 4 O has 35% (and gains 0.65 e), In with 5 O has 14% (and gains 0.36 e)", "closest_of_those_metals": "W–In at 2.91 Å, against 3.43 in the perfect film"}, "film's_change": {"furthest_move": "O by 1.71 Å", "move_over_0.5_Å": "1 O", "bonds_broken": "1 In–O", "bonds_made": "1 In–O"}, "atoms_within_3.5_Å_xyz": "O -1.17 1.04 -0.78; W 0.15 0.50 -1.88; O 1.37 1.70 -1.43; O 1.25 -1.00 -2.11; O -1.25 -1.10 -2.21; O -0.22 -2.75 0.66; O -0.86 0.10 2.73; O 2.98 -0.31 0.05; In -1.48 -1.72 1.96; In -0.01 -2.72 -1.33; O -2.87 -0.50 0.88; In -2.23 1.35 1.70; O -0.49 2.64 1.61; In -2.91 -0.39 -1.16; In 0.80 1.44 2.80", "trapped_electrons'_Kohn–Sham_level_eV": {"r²SCAN": -1.28, "HSE06": -1.96, "DD-PBE0": -2.72, "HISS": -2.65, "HSE06, relaxed": -1.99}, "formation_energy_eV": {"r²SCAN": 4.42, "HSE06": 4.12, "DD-PBE0": 4.14, "HISS": 4.34, "HSE06, relaxed": 4.13}, "a_lower_form_one_hop_away": {"hop": "the vacancy moves", "barrier_in_r²SCAN_eV": 0.36, "formation_energy_eV": {"r²SCAN": 4.3, "HSE06": 4.16, "DD-PBE0": 4.2, "HISS": 4.68, "HSE06, relaxed": 4.17}}}], "level_(+2/0)_from_the_conduction_edge_eV": {"r²SCAN": 0.67, "HSE06": 0.5, "DD-PBE0": 0.15, "HISS": 0.22, "HSE06, relaxed": 0.48}, "that_level_with_the_lower_forms_one_hop_away_eV": {"r²SCAN": 0.61, "HSE06": 0.52, "DD-PBE0": 0.18, "HISS": 0.39, "HSE06, relaxed": 0.5}, "stable_charge_at_the_conduction_edge,_before_any_hop": {"r²SCAN": "+2", "HSE06": "+2", "DD-PBE0": "+2", "HISS": "+2", "HSE06, relaxed": "+2"}, "those_methods_agree_on_it": true, "note_on_the_runs": "A run of rough relaxations has up to four, with the time of all and the steps of the longest.", "run_times": ["rough r²SCAN relaxations of a search, in our DFT code, 21 runs (164 to 165 atoms): 117 to 1,172 s each on 4 vCPUs (AMD EPYC, Intel Xeon).", "relaxations with a learned potential, and not DFT, 2 runs (164 atoms): 7 to 8 s each on one shared H100.", "r²SCAN relaxation and single point, in our DFT code, 3 runs (164 to 165 atoms): 336 to 585 s each on 8 vCPUs (AMD EPYC, Intel Xeon).", "single points in HSE06, DD-PBE0, HISS, with the search for lower states, in our DFT code, 3 runs (164 to 165 atoms): 47 to 121 s each on one H100.", "HSE06 relaxation and single point, in our DFT code, 3 runs (164 to 165 atoms): 24 to 32 s each on one H100.", "the molecule O₂ in each method, in our DFT code (2 atoms): 322 s on 8 vCPUs (Intel Xeon).", "r²SCAN force constants by finite differences, in our DFT code (165 atoms): 373 s on 8 vCPUs (Intel Xeon).", "single points in r²SCAN, HSE06, DD-PBE0, HISS, with the search for lower states, in our DFT code (165 atoms): 144 s on one H100.", "single points in HSE06, with the search for lower states, in our DFT code (165 atoms): 43 s on one H100."]}